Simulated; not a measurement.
{"series": "A molecule breaks one of a surface atom's bonds (the proton's relay: none; the surface: Si(110), with one H on each top Si atom; the site: 1; the bond: to *Si (a back bond); the atom's end groups: Br; the atom's bonds to the solid: 3)", "what_changes": "the etchant", "about": "These values are gathered from the members' own records, and the series may have further members that aren't given here. A pair of members is compared in the methods that have both. The methods disagree on it if two put it in opposite orders, each by more than any stated margin, and it's otherwise too close to tell if one is within that margin. Signs are counted likewise. A percentage is null where the mean size is within the margin. Agreement between methods doesn't show that they're right.", "quantities": [{"quantity": "the reaction energy, in eV", "methods_and_checks": [{"for": ["Br₂"], "about": "Plane-wave PAW DFT on slabs in VASP 6.6.1, with no zero-point terms. A learned potential proposed the structures, r²SCAN+rVV10 converged them, and any other method is a single point on those. Where 17 saddles from the same search were set against experiments, mostly for small molecules on silicon and metals, r²SCAN+rVV10's energy from the gas was off by 0.38 eV on average (70% of their mean size), and too low in 16. Against seven measured activation energies of eliminations from silanes, halodisilanes and germanes in the gas, r²SCAN+rVV10 with zero-point terms was off by 0.18 eV on average (8%), and missed our mark on the changes between like reactions (0.28 eV off, or about 100% of their mean size). On those molecules ωB97M-V (7%) and CCSD(T) (5%) met our marks. The highest step of one atom's removal didn't predict the measured activation energies of eight whole etches of Si and SiO₂, and missed our mark. Three of those, all by halogens or their atoms, had a stage for which no path to a stable product was found, and the other five were off by 0.8 eV on average (about 80%). These checks, and any counts of repeated searches, are from calculations in our DFT code, another code. The quickest 26 of 28 steps that were searched afresh in both codes had the same sort of outcome, though in one a search found only a part of the path. Their r²SCAN+rVV10 barriers and other energies differed by a mean 0.018 eV (under 2%), and by at most 0.05 eV but for two reaction energies (0.13 and 0.28 eV), whose searches probably found different products. The other 2 weren't compared. RPBE has no dispersion term, so can put a state that dispersion binds, as it does a large adsorbed molecule, far too high. The methods' agreement is therefore also counted without it."}, {"for": ["HBr"], "about": "Plane-wave PAW DFT on slabs in VASP 6.6.1, with no zero-point terms. A learned potential proposed the structures, r²SCAN+rVV10 converged them, and any other method is a single point on those. Where 17 saddles from the same search were set against experiments, mostly for small molecules on silicon and metals, r²SCAN+rVV10's energy from the gas was off by 0.38 eV on average (70% of their mean size), and too low in 16. Against seven measured activation energies of eliminations from silanes, halodisilanes and germanes in the gas, r²SCAN+rVV10 with zero-point terms was off by 0.18 eV on average (8%), and missed our mark on the changes between like reactions (0.28 eV off, or about 100% of their mean size). On those molecules ωB97M-V (7%) and CCSD(T) (5%) met our marks. The highest step of one atom's removal didn't predict the measured activation energies of eight whole etches of Si and SiO₂, and missed our mark. Three of those, all by halogens or their atoms, had a stage for which no path to a stable product was found, and the other five were off by 0.8 eV on average (about 80%). These checks, and any counts of repeated searches, are from calculations in our DFT code, another code. The quickest 26 of 28 steps that were searched afresh in both codes had the same sort of outcome, though in one a search found only a part of the path. Their r²SCAN+rVV10 barriers and other energies differed by a mean 0.018 eV (under 2%), and by at most 0.05 eV but for two reaction energies (0.13 and 0.28 eV), whose searches probably found different products. The other 2 weren't compared. RPBE has no dispersion term, so can put a state that dispersion binds, as it does a large adsorbed molecule, far too high. The methods' agreement is therefore also counted without it. A value “on a cluster” is a hybrid's on the slab, corrected to the named method on a cluster that is cut from it, and so isn't independent of that hybrid's."}], "members": [{"member": "Br₂", "note": "Its own record lists a doubt.", "r²SCAN+rVV10": -1.34, "HSE06-D3(BJ)": -1.37, "rev-vdW-DF2": -1.29, "RPBE": -0.51}, {"member": "HBr", "r²SCAN+rVV10": -0.43, "CCSD(T) on a cluster": -0.39, "HSE06-D3(BJ)": -0.38, "rev-vdW-DF2": -0.43, "RPBE": -0.05, "ωB97M-V on a cluster": -0.48}], "agreement": {"margin": 0.03, "all methods but RPBE and CCSD(T) on a cluster and ωB97M-V on a cluster": {"on_each_member's_sign": {"agree": 2, "disagree": 0}, "on_each_pair's_order": {"agree": 1, "disagree": 0}}, "all methods": {"on_each_member's_sign": {"agree": 2, "disagree": 0}, "on_each_pair's_order": {"agree": 1, "disagree": 0}}, "HSE06-D3(BJ) against r²SCAN+rVV10": {"on_each_member's_sign": {"agree": 2, "disagree": 0}, "on_each_pair's_order": {"agree": 1, "disagree": 0}, "mean_difference": 0.01, "mean_absolute_difference_as_percent_of_the_mean_size": 4.5, "mean_absolute_difference_in_changes_between_members_as_percent_of_their_mean_size": 8.8}, "rev-vdW-DF2 against r²SCAN+rVV10": {"on_each_member's_sign": {"agree": 2, "disagree": 0}, "on_each_pair's_order": {"agree": 1, "disagree": 0}, "mean_difference": 0.025, "mean_absolute_difference_as_percent_of_the_mean_size": 2.8, "mean_absolute_difference_in_changes_between_members_as_percent_of_their_mean_size": 5.5}, "RPBE against r²SCAN+rVV10": {"on_each_member's_sign": {"agree": 2, "disagree": 0}, "on_each_pair's_order": {"agree": 1, "disagree": 0}, "mean_difference": 0.605, "mean_absolute_difference_as_percent_of_the_mean_size": 68.4, "mean_absolute_difference_in_changes_between_members_as_percent_of_their_mean_size": 49.5}}}]}